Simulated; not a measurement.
{"formula": "ZrMnRhIr", "space_group": "F-43m", "property": "magnetic ground state among collinear orders", "method": {"name": "r²SCAN", "program": "dft", "known_error": "On metals of V to Ni other than oxides and halides in our tests, it told rightly whether a magnet has a net moment or is an antiferromagnet in 82 of 96, made strong magnets' net moments 14% too large on average, and gave moments to 13 of 22 that have no magnetic order. Its competing phases and elements may have used any of our builds. Put on one zero, their energies agreed within 0.13 meV per atom in nine of ten, but about one magnetic run in fifty ended in another state."}, "notes": ["The moments are spins alone, and a site's is that within a sphere whose radius is about 0.4 of its atom's shortest bond.", "The values with spin–orbit coupling rest on a further run, with no atom moved and the spins started along c. All the others leave it out.", "The polarisation is averaged over about 0.1 eV.", "Moments that are too large can reverse the polarisation's sign, as they do in iron.", "In our tests r²SCAN made most magnetic metals' net moments too large, a few by over half. A weak moment can be several times too large, and even a large one may not be real."], "caution": "Some of these results are doubtful; see the notes after them.", "values": {"magnetic_order": "ferromagnetic", "kind_of_order_is_decided_in_this_method": true, "net_moment_μB_per_formula_unit": 5.02, "magnetisation_T": 0.91, "site_moments_μB": {"Mn": 4.11, "Rh": 0.54, "Ir": 0.39}, "spin_polarisation_at_fermi_level_percent": 54, "with_spin_orbit": {"sizes_of_spin_moments_μB": {"Mn": 4.1, "Rh": 0.54, "Ir": 0.38}, "net_spin_moment_μB_per_formula_unit": 5.01}, "without_it_on_the_same_k_points": {"sizes_of_spin_moments_μB": {"Mn": 4.11, "Rh": 0.54, "Ir": 0.39}, "net_spin_moment_μB_per_formula_unit": 5.02}, "list_of_orders": [{"order": "parallel spins", "energy_meV_per_magnetic_atom": 0}, {"order": "spins opposed in 1/4 of the Mn–Mn pairs at 4.49 Å and half at 6.35 Å", "energy_meV_per_magnetic_atom": 52}, {"order": "spins opposed in 2/3 of the Mn–Mn pairs at 4.49 Å and none at 6.35 Å", "energy_meV_per_magnetic_atom": 77}, {"order": "spins opposed in 2/3 of the Mn–Mn pairs at 4.49 Å and 1/3 at 6.35 Å", "energy_meV_per_magnetic_atom": 79}]}, "structure": {"cell": {"a": 6.353}, "sites": [["Zr", "4a", 0, 0, 0], ["Mn", "4b", 0.5, 0.5, 0.5], ["Rh", "4c", 0.25, 0.25, 0.25], ["Ir", "4d", 0.75, 0.75, 0.75]], "relaxed_in": "r²SCAN", "starting_structure": "a calculated one from the Alexandria database"}, "ground_state": {"method": "r²SCAN", "program": "dft", "energy_above_hull_meV_per_atom": 5}, "notes_on_the_results": {"notes": ["By their coarse meshes of k-points, the list's energies can be several meV off.", "This is the lowest state found from six collinear starts. The list's distances and energies, per Mn, are from rougher runs with fewer k-points, on the structure relaxed from parallel spins. With the full k-points, and relaxed only where that promised a gain, the best other state of short period (spins opposed in 2/3 of the pairs at 4.49 Å and none at 6.35 Å) lies 75 meV per Mn higher. An order that turns over less often, as with two layers up and two down, or unevenly, as with one spin in four, lies closer to parallel spins, at +52 meV per Mn in the rougher runs, but isn't counted as the best other state. The list leaves out further states, from +84 up."]}}